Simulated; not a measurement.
{"formula": "Rb2PtCl4", "space_group": "P4/mmm", "property": "electric field gradients and quadrupole couplings", "method": {"name": "r²SCAN+rVV10", "program": "dft", "known_error": "In our tests on 74 crystals, 83 quadrupole couplings of various elements lay typically 10% from the measured ones, and within 25% four times in five, though small ones can be far off."}, "notes": ["The gradients are for atoms at rest. Vzz is the tensor's principal value of largest size. A coupling is the size of eQVzz/h, for the isotope's tabulated quadrupole moment Q (Stone, IAEA, INDC(NDS)-0833, 2021).", "Spin–orbit coupling is left out, which can move the gradients at and beside Pt. In our tests it moved some heavy elements' by next to nothing, and Bi's in Bi₂Se₃ by over half.", "The remaining notes are on the crystal's structure and ground state.", "In our tests on compounds of Rh, Ir, Pd, Pt or Au with oxygen or a halogen, the gap in r²SCAN+rVV10 was typically 30 to 50% narrower than HSE06's, which may itself be too wide.", "With spin–orbit coupling a gap in r²SCAN+rVV10 is usually too narrow, so it needn't be nearer the real one than the gap without."], "caution": "Some of these results are doubtful; see the notes after them.", "structure": {"cell": {"a": 7.11, "c": 4.317}, "sites": [["Rb", "2e", 0, 0.5, 0.5], ["Pt", "1a", 0, 0, 0], ["Cl", "4j", 0.2302, 0.2302, 0]], "relaxed_in": "r²SCAN+rVV10", "starting_structure": "a calculated one, made by putting other elements into a structure from the Materials Project or the Crystallography Open Database and relaxing it with the learned potential PET-OMat"}, "values": {"sites": {"Rb": {"Vzz_1e21_V_per_m2": 1.74, "asymmetry": 0.82, "isotope": "87Rb", "quadrupole_coupling_size_MHz": 5.63, "highest_NQR_line_MHz": 3.11}, "Pt": {"Vzz_1e21_V_per_m2": null}, "Cl": {"Vzz_1e21_V_per_m2": 19.5, "asymmetry": 0.13, "Vzz_axis": "at right angles to c (towards a neighbouring Pt)", "isotope": "35Cl", "quadrupole_coupling_size_MHz": 38.5, "highest_NQR_line_MHz": 19.3}}}, "ground_state": {"method": "r²SCAN+rVV10", "program": "dft", "energy_above_hull_meV_per_atom": 28, "magnetic_order": "none"}, "notes_on_the_results": {"notes": ["In 10²¹ V/m², Vzz comes out as −15.6 (asymmetry 0.00) at Pt. That isn't given as a value, since it's what is left of large parts that cancel, on which our codes have disagreed.", "Among the atoms of Cl, Vzz lies along 2 different directions.", "By Löwdin's projections, Cl's p orbital along the axis of Vzz holds 1.63 electrons, and the two across it 1.96 each on average. These counts move charge from anions to cations, so they compare only between sites with like neighbours, and to about 0.03 electron. In our tests such counts followed large changes of a gradient, but not always those of about 10%.", "Where the asymmetry is near 1, Vzz's sign and axis say little."]}, "run_times": {"this_property": ["r²SCAN+rVV10 single point with electric field gradients (7 atoms, 180 k-points): 11 s on 4 vCPUs (Intel Xeon).", "r²SCAN+rVV10 single point (7 atoms, 180 k-points): 14 s on 4 vCPUs (Intel Xeon).", "Together these used 1.7 vCPU-minutes."]}}